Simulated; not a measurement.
{"property": "hyperfine couplings of a paramagnetic defect, as ESR and ENDOR would see them", "host": "monoclinic HfO₂", "formula": "HfO2", "defect": "Mg on a site of Hf next to N on a site of O", "symbol": "Mg_Hf–N_O", "charge": 2, "spin_S": "1/2", "lies_on": "site 2 of O's 2 kinds (3 Hf at a mean 2.08 Å in the crystal)", "method": "Every coupling is calculated by DFT, and not measured, in the plane-wave PAW program VASP 6.6.1 (a patched build), with the tensors as in Szász, Hornos, Marsman and Gali (Phys. Rev. B 88, 075202). Each is under its method's name: the screened hybrid HSE06; DD-PBE0, an unscreened hybrid with a share of 1/ε∞ = 0.22 of exact exchange (with ε∞ from r²SCAN in our DFT code); the meta-GGA r²SCAN; or the GGA PBEsol. With less exact exchange a trapped carrier tends to spread further. The cell has 144 sites, on r²SCAN's lattice from our DFT code, with the Γ point alone, a cutoff of 405 eV and the PAW files Hf_sv, Mg_pv, N and O. The starting structure and the spin came from an earlier search over sites, shapes and spins, in r²SCAN and HSE06 in our DFT code. HSE06 relaxed it at that spin, aiming at forces under 0.05 eV/Å. Each method was then made self-consistent at that one structure and spin, from HSE06's orbitals. The contact term includes VASP's perturbative term for the core's polarisation at N and O, which VASP finds with a GGA's potential in every method. It leaves out the frozen core's polarisation at Hf and Mg. No quadrupole coupling is given for Hf, as the field gradient there depends too much on the PAW file or on spin–orbit coupling. The calculation is scalar-relativistic, with no spin–orbit coupling, and so has no g shift and no orbital term. It has no vibrations either. Nuclear spins, moments and abundances are from EasySpin's table, after Stone (IAEA INDC(NDS)-0658 and 0650).", "lab_check": "For nuclei other than transition-metal guests' own, the method passed its check against 73 measured couplings of 45 centres: HSE06's median error in a coupling's size was 7%, with 65 within 30%. DD-PBE0's was 7%, r²SCAN's 10% and PBEsol's 19%. HSE06's median error in 16 measured quadrupole couplings' sizes was 8%, and 58 of 71 centres had the point group of their source's model. Signs weren't checked, and many of the measured values were read from abstracts or from others' tables. Another 8 measured centres have no finished calculation.", "known_error": "In tests in HSE06 on a few centres, the largest coupling of the atom with the most spin changed by up to 7% in a cell twice as large (5 centres, in SiC, AlN, Si₃N₄ and HfO₂), by up to 3% with a higher cutoff and finer grids (9 centres), and by under 1% when relaxed further (10). In the first two of those tests, weaker couplings changed by up to 11% and 6%. All of those were at the Γ point. For five more centres in smaller cells of InGaZnO₄, In₂O₃ and ZnO, three of them at a mean-value point, the higher cutoff and finer grids changed none by over 4%. In narrower gaps the spin reaches further, and the errors are larger: for Se⁺ in Si, in PBEsol, 512 sites on a mesh changed the nearest Si's coupling by about 20%, and a weaker one by over a factor of two. Each PAW file was tested on a few small radicals or free ions, against all-electron X2C in PySCF in the same functional, with the coupling's operator by our own code. Each isotope below has VASP's error in a for the worst test with s-like spin, and for the worst with pure p or d spin, whose a comes from polarisation alone, where there was such a test. Those errors are percentages of the all-electron HSE06 value, and a positive one lies on the side away from zero. With p or d spin, much of r²SCAN's and PBEsol's difference from HSE06 in a is this error in the core's treatment, so b and the atoms' spins compare the functionals more fairly. The field gradients weren't tested in that way. Quadrupole couplings of B, Zn, Ga, Ge and In may be somewhat off. Searching 61 defects again, with three times the random moves, found a lower state at 7 of their 183 stable charges (4%).", "definitions": "Couplings are for H = S·A·I, with the state's whole spin S, and include the sign of the isotope's magnetic moment. The isotropic part a is the contact term. The axial part b is half of the dipolar principal value of largest size, so an axial tensor has a + 2b along its axis and a − b across it. At g = 2, 28.0 MHz splits a line by 1 mT. Vzz is the electric field gradient's principal value of largest size, and η is |Vxx − Vyy|/|Vzz|. In the methods other than HSE06, b and Vzz are from the principal values whose axes lie nearest to HSE06's. An atom's spin is the net spin, in electrons, of all the space that is nearer to it than to any other atom, so a vacancy's is shared among its neighbours. The parts by angular momentum are those within its PAW sphere, which misses much of a diffuse orbital and can take in some of a neighbour's. Places are in Å from the defect's middle. They and the axes are in the Cartesian frame of the primitive cell below. A small v is a vacancy.", "structure_in_HSE06": {"in_words": "One Mg lies 0.83 Å from a 7-fold site of Hf, with 4 O at 1.93 to 2.02 Å and 1 N at 2.03 Å. One N lies between the sites, with 2 O at 1.31 to 1.36 Å, 1 Mg at 2.03 Å and 1 Hf at 2.61 Å. A 3-fold site of O is empty, 2.71 Å from the Mg and 1.66 Å from the N. Those two atoms are 2.03 Å apart.", "atoms_as_element_x_y_z_spin": ["Mg -1.47 0.09 -0.29 0.02", "N 0.41 0.72 0.18 0.56", "O 0.64 1.69 -0.67 0.20", "O 0.35 1.17 1.47 0.13", "O -1.44 -1.29 -1.64 0.00", "O -2.28 1.45 0.92 0.00", "O -1.84 -1.34 1.06 0.00", "O -1.82 1.35 -1.83 0.00", "O 3.08 -1.27 0.91 0.01", "Hf 2.34 -2.49 -0.71 0.00", "Hf 1.92 -0.13 2.14 0.02", "O 1.42 -1.54 -2.32 0.00", "O 0.60 -1.55 2.63 0.00", "O 2.92 1.42 0.83 0.00", "O -4.01 -0.76 0.08 0.00", "O 0.50 -3.31 -0.80 0.00", "Hf -2.94 -2.39 -0.61 0.00"]}, "spin_on_all_atoms_by_element": {"HSE06": {"Hf": 0.05, "Mg": 0.02, "N": 0.56, "O": 0.37}, "DD-PBE0": {"Hf": 0.05, "Mg": 0.02, "N": 0.56, "O": 0.37}, "r²SCAN": {"Hf": 0.05, "Mg": 0.02, "N": 0.55, "O": 0.38}, "PBEsol": {"Hf": 0.06, "Mg": 0.02, "N": 0.5, "O": 0.41}}, "isotopes": {"¹⁴N": {"I": "1", "γ/2π_MHz/T": 3.078, "Q_barn": 0.02044, "natural_abundance_percent": 99.632, "tests_on_radicals": {"with s-like spin": {"all_electron_a_in_HSE06_MHz": 127, "VASP's_error_percent": {"HSE06": 2, "r²SCAN": 13, "PBEsol": 5}}, "with pure p spin": {"all_electron_a_in_HSE06_MHz": 26.2, "VASP's_error_percent": {"HSE06": 6, "r²SCAN": 67, "PBEsol": 22}}, "VASP's_error_in_b_in_HSE06_percent": 3}}, "²⁵Mg": {"I": "5/2", "γ/2π_MHz/T": -2.608, "Q_barn": 0.199, "natural_abundance_percent": 10.0, "tests_on_radicals": {"with s-like spin": {"all_electron_a_in_HSE06_MHz": -177, "VASP's_error_percent": {"HSE06": 0, "r²SCAN": -6, "PBEsol": 0}}, "VASP's_error_in_b_in_HSE06_percent": 1}}, "¹⁷O": {"I": "5/2", "γ/2π_MHz/T": -5.774, "Q_barn": -0.0256, "natural_abundance_percent": 0.038, "tests_on_radicals": {"with s-like spin": {"all_electron_a_in_HSE06_MHz": -275, "VASP's_error_percent": {"HSE06": 3, "r²SCAN": 15, "PBEsol": 6}}, "with pure p spin": {"all_electron_a_in_HSE06_MHz": -58.8, "VASP's_error_percent": {"HSE06": 5, "r²SCAN": 69, "PBEsol": 19}}, "VASP's_error_in_b_in_HSE06_percent": 2}}, "¹⁷⁷Hf": {"I": "7/2", "γ/2π_MHz/T": 1.728, "Q_barn": 3.37, "natural_abundance_percent": 18.6, "tests_on_radicals": {"with pure d spin": "none", "with s-like spin": {"all_electron_a_in_HSE06_MHz": 511, "VASP's_error_percent": {"HSE06": 10, "r²SCAN": 10, "PBEsol": 12}}, "VASP's_error_in_b_in_HSE06_percent": -7}}}, "about_the_shells": "No symmetry was imposed on the runs. The approximate point group has those of the crystal's operations that keep the nearby atoms within 0.07 Å (0.2 Å in a flexible network, if its bonds match), and the main spins and their couplings within 15%, in HSE06 or on a mesh if one was run. Spins and tensors are averaged over it, since the supercell and its k-point often have less symmetry than the defect. Where they split like nuclei by more than that, the group found is too low. A shell is the nuclei of one element that lie about as far from the defect's middle and whose principal values match within about 5% of the largest, by symmetry or by chance. Its values are their mean, and its place, neighbours and axis are those of one of them. Only the defect's own atoms, those with the most spin and the most strongly coupled are given, and none that lies nearly as close to the defect's image in the next cell. The values are for one frozen structure, whose spin can be gathered on fewer atoms than ESR finds. A real centre that hops or tunnels between like distortions shows their average, and one on another of the host's sites may differ.", "approximate_point_group": "C1", "shells": [{"nucleus": "¹⁴N", "count": 1, "role": "the defect's own and the one with the most spin in HSE06", "place_Å": "0.41 0.72 0.18", "neighbours": "2 O at 1.31 to 1.36 Å, 1 Mg at 2.03 Å and 1 Hf at 2.61 Å", "spin_on_each_atom": {"HSE06": 0.563, "DD-PBE0": 0.557, "r²SCAN": 0.546, "PBEsol": 0.499}, "spin_in_its_sphere_in_HSE06": {"s": 0.017, "p": 0.405}, "isotropic_a_MHz": {"HSE06": 29.3, "DD-PBE0": 27.3, "r²SCAN": 41.7, "PBEsol": 14.6}, "core's_part_of_a_in_HSE06_MHz": -33.7, "axial_b_MHz": {"HSE06": 34.7, "DD-PBE0": 34.3, "r²SCAN": 34.5, "PBEsol": 29.8}, "principal_values_in_HSE06_MHz": [98.7, -6.46, -4.41], "axis_of_b_in_HSE06": "0.98 -0.19 0.11", "quadrupole_coupling_eQVzz/h_MHz": {"HSE06": 4.84, "DD-PBE0": 4.84, "r²SCAN": 4.88, "PBEsol": 4.74}, "η_in_HSE06": 0.27}, {"nucleus": "²⁵Mg", "count": 1, "role": "the defect's own", "place_Å": "-1.47 0.09 -0.29", "from_the_nearest_atom_with_the_most_spin_Å": 2.03, "neighbours": "4 O at 1.93 to 2.02 Å and 1 N at 2.03 Å", "spin_on_each_atom": {"HSE06": 0.024, "DD-PBE0": 0.024, "r²SCAN": 0.023, "PBEsol": 0.024}, "spin_in_its_sphere_in_HSE06": {"s": 0.005, "p": 0.006, "d": 0.003}, "isotropic_a_MHz": {"HSE06": -12.2, "DD-PBE0": -12.3, "r²SCAN": -11.4, "PBEsol": -13.0}, "axial_b_MHz": {"HSE06": -1.59, "DD-PBE0": -1.57, "r²SCAN": -1.59, "PBEsol": -1.5}, "principal_values_in_HSE06_MHz": [-15.4, -10.7, -10.6], "axis_of_b_in_HSE06": "0.89 0.39 0.24", "quadrupole_coupling_eQVzz/h_MHz": {"HSE06": 13.8, "DD-PBE0": 13.6, "r²SCAN": 13.6, "PBEsol": 12.4}, "η_in_HSE06": 0.51}, {"nucleus": "¹⁷O", "count": 1, "place_Å": "0.64 1.69 -0.67", "from_the_nearest_atom_with_the_most_spin_Å": 1.31, "neighbours": "1 N at 1.31 Å and 2 Hf at 2.15 to 2.44 Å", "spin_on_each_atom": {"HSE06": 0.204, "DD-PBE0": 0.205, "r²SCAN": 0.204, "PBEsol": 0.21}, "spin_in_its_sphere_in_HSE06": {"s": 0.004, "p": 0.158}, "isotropic_a_MHz": {"HSE06": -21.7, "DD-PBE0": -20.1, "r²SCAN": -31.8, "PBEsol": -10.1}, "core's_part_of_a_in_HSE06_MHz": 28.7, "axial_b_MHz": {"HSE06": -36.6, "DD-PBE0": -36.6, "r²SCAN": -36.2, "PBEsol": -35.3}, "principal_values_in_HSE06_MHz": [-94.8, 15.7, 14.1], "axis_of_b_in_HSE06": "0.97 -0.23 -0.02", "quadrupole_coupling_eQVzz/h_MHz": {"HSE06": -11.6, "DD-PBE0": -11.5, "r²SCAN": -11.5, "PBEsol": -10.8}, "η_in_HSE06": 0.6}, {"nucleus": "¹⁷O", "count": 1, "place_Å": "0.35 1.17 1.47", "from_the_nearest_atom_with_the_most_spin_Å": 1.36, "neighbours": "1 N at 1.36 Å and 2 Hf at 2.15 to 2.26 Å", "spin_on_each_atom": {"HSE06": 0.13, "DD-PBE0": 0.131, "r²SCAN": 0.135, "PBEsol": 0.143}, "spin_in_its_sphere_in_HSE06": {"s": 0.002, "p": 0.094}, "isotropic_a_MHz": {"HSE06": -11.8, "DD-PBE0": -10.9, "r²SCAN": -19.2, "PBEsol": -4.71}, "core's_part_of_a_in_HSE06_MHz": 17.4, "axial_b_MHz": {"HSE06": -23.7, "DD-PBE0": -23.8, "r²SCAN": -24.0, "PBEsol": -24.0}, "principal_values_in_HSE06_MHz": [-59.2, 12.9, 10.9], "axis_of_b_in_HSE06": "0.99 -0.10 -0.05", "quadrupole_coupling_eQVzz/h_MHz": {"HSE06": -11.8, "DD-PBE0": -11.7, "r²SCAN": -11.5, "PBEsol": -10.8}, "η_in_HSE06": 0.54}, {"nucleus": "¹⁷⁷Hf", "count": 1, "place_Å": "2.37 2.95 -0.56", "from_the_nearest_atom_with_the_most_spin_Å": 3.06, "neighbours": "7 O at 2.04 to 2.25 Å", "spin_on_each_atom": {"HSE06": 0.011, "DD-PBE0": 0.012, "r²SCAN": 0.012, "PBEsol": 0.014}, "spin_in_its_sphere_in_HSE06": {"s": 0.001, "p": 0.002, "d": 0.009}, "isotropic_a_MHz": {"HSE06": 26.2, "DD-PBE0": 26.6, "r²SCAN": 26.9, "PBEsol": 28.1}, "axial_b_MHz": {"HSE06": 3.08, "DD-PBE0": 3.14, "r²SCAN": 3.13, "PBEsol": 3.57}, "principal_values_in_HSE06_MHz": [32.4, 23.3, 23.1], "axis_of_b_in_HSE06": "0.75 0.65 0.10"}, {"nucleus": "¹⁷⁷Hf", "count": 1, "place_Å": "-1.18 2.50 2.47", "from_the_nearest_atom_with_the_most_spin_Å": 3.31, "neighbours": "7 O at 2.07 to 2.26 Å", "spin_on_each_atom": {"HSE06": 0.009, "DD-PBE0": 0.009, "r²SCAN": 0.01, "PBEsol": 0.011}, "spin_in_its_sphere_in_HSE06": {"s": 0.001, "p": 0.001, "d": 0.006}, "isotropic_a_MHz": {"HSE06": 21.4, "DD-PBE0": 21.6, "r²SCAN": 22.4, "PBEsol": 23.8}, "axial_b_MHz": {"HSE06": 2.45, "DD-PBE0": 2.49, "r²SCAN": 2.47, "PBEsol": 2.79}, "principal_values_in_HSE06_MHz": [26.3, 19.1, 18.8], "axis_of_b_in_HSE06": "-0.62 0.63 0.47"}, {"nucleus": "¹⁷⁷Hf", "count": 1, "place_Å": "1.92 -0.13 2.14", "from_the_nearest_atom_with_the_most_spin_Å": 2.61, "neighbours": "6 O at 2.00 to 2.26 Å and 1 N at 2.61 Å", "spin_on_each_atom": {"HSE06": 0.021, "DD-PBE0": 0.022, "r²SCAN": 0.023, "PBEsol": 0.03}, "spin_in_its_sphere_in_HSE06": {"p": 0.001, "d": 0.016}, "isotropic_a_MHz": {"HSE06": -13.6, "DD-PBE0": -13.0, "r²SCAN": -12.6, "PBEsol": -7.79}, "axial_b_MHz": {"HSE06": 2.67, "DD-PBE0": 2.69, "r²SCAN": 2.55, "PBEsol": 2.9}, "principal_values_in_HSE06_MHz": [-16.9, -15.5, -8.22], "axis_of_b_in_HSE06": "-0.20 0.70 0.68"}, {"nucleus": "¹⁷⁷Hf", "count": 1, "place_Å": "-0.28 2.42 -2.80", "from_the_nearest_atom_with_the_most_spin_Å": 3.51, "neighbours": "7 O at 2.03 to 2.44 Å", "spin_on_each_atom": {"HSE06": 0.003, "DD-PBE0": 0.004, "r²SCAN": 0.004, "PBEsol": 0.004}, "spin_in_its_sphere_in_HSE06": {"d": 0.002}, "isotropic_a_MHz": {"HSE06": 5.78, "DD-PBE0": 5.91, "r²SCAN": 5.89, "PBEsol": 7.01}, "axial_b_MHz": {"HSE06": 0.76, "DD-PBE0": 0.77, "r²SCAN": 0.75, "PBEsol": 0.91}, "principal_values_in_HSE06_MHz": [7.29, 5.04, 5.02], "axis_of_b_in_HSE06": "0.48 -0.18 0.86"}], "agreement_between_methods": {"about": "Each is against HSE06. The overlap is 1 − Σ|s − s′|/Σ(|s| + |s′|) over all atoms, and is 1 where their spins are the same. The counts and the mean are over the shells above that have a principal value of 5 MHz or more in HSE06, and the mean is of the changes' sizes, in the principal value whose axis lies nearest to that of HSE06's largest. DD-PBE0 has nearly HSE06's share of exact exchange in this host, so their agreement is little test.", "DD-PBE0": {"overlap_of_the_atoms'_spins": 0.99, "shells_with_the_same_sign_of_a": "8 of 8", "same_strongest_shell": true, "mean_change_in_the_largest_principal_value_percent": 2}, "r²SCAN": {"overlap_of_the_atoms'_spins": 0.98, "shells_with_the_same_sign_of_a": "8 of 8", "same_strongest_shell": true, "mean_change_in_the_largest_principal_value_percent": 7}, "PBEsol": {"overlap_of_the_atoms'_spins": 0.94, "shells_with_the_same_sign_of_a": "8 of 8", "same_strongest_shell": false, "mean_change_in_the_largest_principal_value_percent": 16}}, "host_crystal": {"space_group": "P2_1/c", "primitive_cell_Å": ["5.1136 0.0000 -0.0068", "0.0000 5.1816 0.0000", "-0.8647 0.0000 5.2237"], "supercell_matrix": [[-1, 2, -1], [1, 2, 1], [2, -1, -1]], "nearest_image_Å": 12.4}, "run_times": ["a rough start in PBEsol or PBEsol+U, an HSE06 relaxation, and the couplings in HSE06 and then in the three other methods, in VASP (144 atoms): 7,308 s on 16 vCPUs (AMD EPYC)."]}